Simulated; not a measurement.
{"formula": "P4O6S4", "space_group": "I-4c2", "property": "relaxed structure and formation energy", "method": {"name": "r²SCAN+rVV10", "program": "dft", "known_error": "On crystals of molecules or chains in our tests, it missed measured formation enthalpies by 0.07 eV per atom and volumes by 3% on average. Its competing phases and elements may have used any of our builds. Put on one zero, their energies agreed within 0.13 meV per atom in nine of ten, but about one magnetic run in fifty ended in another state."}, "notes": ["A learned potential took the relaxation's first steps, and DFT finished it. No distortion of lower symmetry was looked for, except any that an order of spins or orbitals brings, so the crystal may be unstable against one.", "The hull is built from a list of measured and predicted phases of these elements, in the same method. Most of those were relaxed by a learned potential and then loosely by DFT, which in a few left the potential's cell as it was.", "The cohesive energy is relative to free atoms, and not to free molecules.", "A label such as O1 counts that element's sites, in the structure's order.", "Our list of phases has no other structure of this formula, so none was compared.", "In a crystal of molecules, the gap in r²SCAN+rVV10 was typically 35 to 45% narrower than by G₀W₀ in our tests."], "values": {"formation_energy_eV_per_atom": -1.353, "energy_above_hull_meV_per_atom": 29, "cohesive_energy_eV_per_atom": 4.47, "band_gap_eV": 4.4, "gap_is_direct": true, "least_direct_gap_eV": 4.4, "density_g_per_cm3": 2.18, "volume_Å3_per_atom": 18.96, "magnetic_order": "none", "dimensions_of_bonding": 0, "is_polar": false, "nearest_neighbours_Å": {"P–O": 1.62, "P–S": 1.87}, "neighbours": {"P": "3 O at 1.62 Å and 1 S at 1.87 Å", "O1": "2 P at 1.62 Å (124° apart)", "O2": "2 P at 1.62 Å (125° apart)", "S": "1 P at 1.87 Å"}, "lowest_mixture_of_other_formulas": [{"formula": "P2O5", "space_group": "Pnma", "share_of_atoms": 0.6, "formation_energy_eV_per_atom": -2.163, "structure_is_from": "the Materials Project"}, {"formula": "P4S10", "space_group": "P-1", "share_of_atoms": 0.4, "formation_energy_eV_per_atom": -0.209, "structure_is_from": "the Materials Project"}], "energy_above_that_mixture_meV_per_atom": 29}, "measured": ["Measured at an unlisted temperature: a = 9.099 Å and c = 13.660 Å (Zeitschrift für Kristallographie 209, 985, 1994; COD 8104199). The relaxed volume is 6.1% smaller. In the measured cell, the relaxed fractional coordinates put every atom within 0.13 Å of its measured place.", "Measured: volume 20.20 Å³/atom (diffraction).", "Measured: volume 19.88 Å³/atom (diffraction)."], "structure": {"cell": {"a": 8.863, "c": 13.517}, "sites": [["P", "16i", 0.0498, 0.1535, 0.0749], ["O", "8f", 0, 0, 0.1312], ["O", "16i", 0.089, 0.1779, 0.499], ["S", "16i", 0.1015, 0.318, 0.1543]], "relaxed_in": "r²SCAN+rVV10", "before_relaxation": {"source": "a measured one from the Crystallography Open Database", "space_group": "I-4c2", "cell": {"a": 9.099, "c": 13.66}, "sites": [["P", "16i", 0.0434, 0.1512, 0.074], ["O", "8f", 0, 0, 0.1303], ["O", "16i", 0.0927, 0.17, 0.4991], ["S", "16i", 0.0893, 0.3124, 0.1526]]}}, "notes_on_the_results": {"notes": ["Its volume ends 6% smaller than in the measured structure from which it began. The calculation leaves out thermal and zero-point expansion.", "Through its 3 O and 1 S, P shares corners with 3 P (P–O–P 124 to 125°).", "The strongest bonds, judged by their lengths, form separate P₄O₆S₄ groups, and the shortest contact between those is O–O at 2.92 Å.", "The formation energy is relative to black P (measured enthalpies usually start from red P or else from white P, which lies higher), O₂ molecules and orthorhombic S₈.", "No moments survive from a start with parallel spins.", "The band gap is direct, at the zone-boundary point k = (0, 0, 1). Here k is in the reciprocal axes of the conventional cell."]}, "run_times": {"relaxation_and_ground_state": ["r²SCAN+rVV10 single point (28 atoms, 16 k-points, spin-polarised): 21 s on 4 vCPUs (AMD EPYC).", "r²SCAN+rVV10 relaxation, 3 runs (28 atoms): from 8 s (16 k-points, 2 steps) to 16 s (16 k-points, 8 steps) on 16 vCPUs (AMD EPYC), summing to 35 s.", "r²SCAN+rVV10 single point with band energies, 2 runs (28 atoms, 16 k-points): 9 s (bands at 14 k-points) and 18 s (bands at 37 k-points) on 16 vCPUs (AMD EPYC).", "Together these used 18 vCPU-minutes."]}}